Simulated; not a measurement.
{"formula": "Ca2EuIrO6", "space_group": "R-3", "property": "Mössbauer parameters", "of": {"nucleus": "151Eu"}, "method": {"name": "r²SCAN", "program": "dft", "known_error": "In our tests its isomer shifts missed 26 measured ones by 1.3 mm/s on average, of a range of 14."}, "notes": ["The parameters are for atoms at rest. Velocities are for the γ ray of 21.54 keV. The coupling is eQVzz, for the ground level's tabulated quadrupole moment Q of +903 mb (Stone, IAEA, INDC(NDS)-0833, 2021).", "The isomer shift is against EuF₃, from the density at the nucleus by a straight line that is fitted to the measured shifts of 26 sites. It spreads the shifts of Eu(II) about half as widely again as they are measured. For Eu(III) it has held only in oxides and a fluoride. Beside Cl and Br, r²SCAN left that ion partly divalent, and its shift 4 mm/s too low. We haven't compared this nucleus's calculated couplings with measured ones.", "Spin–orbit coupling is left out, which can move the gradients at and beside Eu and Ir. In our tests it moved some heavy elements' by next to nothing, and Bi's in Bi₂Se₃ by over half.", "The gradients are those of the magnetic state, whose order, uneven filling of the orbitals or slight distortion can give a site a gradient or an asymmetry that the structure's symmetry forbids.", "In a metal, Eu that is really trivalent or of intermediate valence can come out too nearly divalent, with a shift that is several mm/s too low.", "The remaining notes are on the crystal's structure and ground state.", "r²SCAN can make the volume of a compound of divalent Eu 5% too small. It also binds trivalent Eu too weakly, by about 0.6 eV for each Eu atom beyond its usual error, in our test against measurement.", "The magnetic orders were compared without spin–orbit coupling, which is strong on Ir, and can change which is lowest.", "r²SCAN can give a metal moments that are too large, or that the real one lacks, and can choose the wrong order."], "caution": "The crystal's structure or ground state is in some doubt; see the notes after the results.", "values": {"sites": {"Eu": {"isomer_shift_mm_per_s": -0.3, "quadrupole_coupling_mm_per_s": null}}}, "structure": {"cell": {"a": 5.832, "c": 13.687}, "sites": [["Ca", "6c", 0, 0, 0.2739], ["Eu", "3a", 0, 0, 0], ["Ir", "3b", 0, 0, 0.5], ["O", "18f", 0.0401, 0.2909, 0.5834]], "relaxed_in": "r²SCAN", "starting_structure": "a calculated one, made by putting other elements into a structure from the Materials Project or the Crystallography Open Database and relaxing it with the learned potential PET-OMat"}, "ground_state": {"method": "r²SCAN", "program": "dft", "energy_above_hull_meV_per_atom": 61, "magnetic_order": "ferrimagnetic"}, "notes_on_the_results": {"notes": ["At Eu the calculation gives a quadrupole coupling eQVzz of +12.74 mm/s, from Vzz = +10.1 along c and η = 0, with Vzz in 10²¹ V/m².", "No quadrupole coupling is given as a value, since the f shell isn't half full, and this calculation can't be relied on for which of its orbitals are filled.", "No hyperfine field is given, since in our tests at Eu and Gd its contact part was 3 to 8 times the whole measured field.", "The remaining notes are on the crystal's structure and ground state.", "Its Eu has a moment of about 6 μB, which marks it as trivalent, or nearly so. The real trivalent ion has no moment in its ground state, since its orbital moment, which is left out here, cancels its spin. r²SCAN also puts its one empty majority-spin 4f level at or just above the Fermi level, which closes any real gap or makes it far too narrow.", "r²SCAN puts europium's filled 4f states too high, which often closes a gap, and then makes its magnetic order unreliable. In that functional the crystal's electrons nearly fill whole bands, so the real one may well be a semiconductor."]}, "run_times": {"this_property": ["r²SCAN single point with electric field gradients, 2 runs (10 atoms, spin-polarised): 1.9 min (11×11×11 k-mesh) and 2.9 min (15×15×15 k-mesh) on 16 vCPUs (Intel Xeon)."]}}